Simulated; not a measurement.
{"kind": "a ferroelectric domain wall's energy and its barrier to moving", "material": "Hf₀.₅Zr₀.₅O₂ (ordered, in planes that alternate along c)", "phase": "the polar orthorhombic phase (Pca2₁), with its long axis a, its polar and spacer layers of oxygen stacked along b, and its polar axis c. Its non-polar parent is taken as the cubic fluorite", "condition": "a bulk crystal strained across its polar axis, by +1% in both directions, with c relaxed, as in a film", "wall": "180° wall on (100), with the tetragonal pattern reversed and the polar layers in register", "domains": "B is A under the operation (a,b,−c) about a cation's site of the cubic fluorite. The tetragonal pattern is the oxygen columns' alternating shift along a.", "route": "As the wall moves, the threefold oxygens pass through the cations' plane, into the next tetrahedron along c.", "method": "Plane-wave PAW DFT at 0 K, with no applied field and no zero-point energy, in our DFT code, whose builds are named with the runs below. The main method is r²SCAN+rVV10, on whose forces the structures were relaxed. The periodic cell has 120 sites and two walls, and is 53 Å long. Its first two vectors are the single domain's, and its third was free, under that domain's own stress, so that the energies are enthalpies. The two domains were joined at a plane and relaxed, from 1 start. The learned potential PET-MAD then relaxed 15 shaken or shifted copies of one wall, and DFT tried 1 of the other forms that it found. The step is a climbing elastic band of 7 images, on which one wall moves by 2.65 Å to its next like place, everywhere at once. PET-MAD relaxed 4 starting paths, and DFT 1 of them, with steps that the potential proposed. For those starts and steps, a rough term for long-range electric fields was added to the potential. All that was done again in r²SCAN and PBEsol, each from its own relaxed crystal. The values in LDA and HSE06 are single points on the main method's structures, stretched to each one's own lattice, which tend to agree better than separate relaxations would. Our DFT code's energies are on a 4×4×1 k-mesh through Γ, where the relaxations had it shifted, at a cutoff of 540 eV (510 in HSE06). Its search for lower electronic states was on for each of those points, which were closed shells, without spin. A real wall moves far more easily, by small nuclei and with the help of heat.", "numerical_checks": "In a few early wurtzites and PbTiO₃, VASP's wall energies and barriers on the same structures lay within 3% of these. In 19 walls a search three times as wide changed no energy by over 0.1%, and lowered no barrier by over 3.4 mJ/m² (7%). In short cells of 17 wurtzites and PbTiO₃ the RPA's wall energies lay 3 to 14% over r²SCAN's, and its barriers within 9%. In AgI, CuI and CuBr its energies were 25 to 290% higher, and its barriers up to 41%. In nine fluorites its energies lay within 3%, but for the Pbca wall's, which were about 10 mJ/m² (35 to 71%) lower, and its barriers were up to 54% higher. In longer cells GaN's values moved by under 1%, and the energy and barrier of PbTiO₃'s 90° wall by 1.5 and 11%.", "series": ["The 180° wall on (100), with the tetragonal pattern reversed and the polar layers in register, moving so that the threefold oxygens pass through the cations' plane, into the next tetrahedron along c, in bulk Hf₀.₅Zr₀.₅O₂ (ordered, in planes that alternate along c) that is strained across its polar axis, changing the biaxial strain"], "lab_check": "No measured wall energy, barrier or binding energy was found for HfO₂ or ZrO₂, so these values are unchecked. Of the first twelve 180° walls calculated in Hf₀.₅Zr₀.₅O₂, the main method's lowest is the one that is locally Pbca, which is the one that has been imaged (PMC8814215). That is a weak test, since earlier calculations agree. A preprint's line scans find more La at two of HfO₂'s walls than in the domains (arXiv:2603.15041), and our mark, set beforehand, was that La paired with a vacancy binds by over 0.05 eV at more than half of the walls. It does so at four of the six that were calculated, one of them by only 0.07 eV, and the other two give no binding, since the vacancy hops. That too is weak, as it tests only a sign, and our rule for telling a hop was settled after those runs.", "wall_energy_mJ_per_m2": {"r²SCAN+rVV10": 289.4, "r²SCAN": 320.2, "PBEsol": 283.4, "LDA": 275.6, "HSE06": 346.1}, "energy_of_the_higher_form_that_the_plain_join_relaxed_to_mJ_per_m2": {"r²SCAN+rVV10": 297.9, "LDA": 288.3, "HSE06": 348.1}, "barrier_to_one_step_mJ_per_m2": {"r²SCAN+rVV10": 31.1, "r²SCAN": 26.0, "PBEsol": 31.9, "LDA": 39.0, "HSE06": 28.9}, "agreement": "The methods agree on the sign of the wall's energy, and span 20% of the largest value. The methods agree on the sign of the barrier, and span 33% of the largest value.", "frame": "The wall lies in the xy plane, with the domain A above it and B below, and a step moves it upwards, so that B grows. From the non-polar parent, A's cations are shifted against its anions towards +x, and B's towards −x, and at a 90° wall both towards +z as well. A row is a line of atoms along x.", "in_r²SCAN+rVV10": {"single_domain": {"lattice_Å": {"a": 5.303, "b": 5.089, "c": 5.032}, "tensile_stress_GPa": {"a": 4.4, "b": 4.6, "c": 0.0}, "change_of_polarisation_as_the_wall_passes_by_Berry_phases_µC_per_cm2": 136.8}, "expansion_across_the_wall_pm": -7, "offset_of_A's_cation_lattice_from_B's_along_x_and_y_pm": [-24, 3], "rows_across_the_wall": {"columns": "element, height above the wall (Å), shift along x (Å) from the middle of its four cations in the cubic parent", "rows": ["O -8.0 0.565", "O -8.0 0.000", "O -5.4 0.578", "O -5.4 -0.002", "O -2.7 0.642", "O -2.7 -0.015", "O -0.1 1.226", "O -0.1 -0.002", "O 2.6 -0.657", "O 2.6 0.016", "O 5.2 -0.580", "O 5.2 0.001", "O 7.9 -0.565", "O 7.9 -0.001"]}, "bonds_and_charges": {"about": "An ion's neighbours are the counter-ions within 1.27 times the mean of its three shortest bonds.", "in_a_domain": {"Hf": {"ions_by_number_of_neighbours": {"7": 2}, "shortest_mean_longest_bond_Å": [2.041, 2.154, 2.262], "least_and_most_Bader_charge": [2.73, 2.73]}, "Zr": {"ions_by_number_of_neighbours": {"7": 2}, "shortest_mean_longest_bond_Å": [2.04, 2.17, 2.278], "least_and_most_Bader_charge": [2.69, 2.69]}, "O": {"least_and_most_Bader_charge": [-1.36, -1.34]}}, "within_2.9_Å_of_the_wall": {"O": {"least_and_most_Bader_charge": [-1.37, -1.33]}, "Hf": {"ions_by_number_of_neighbours": {"7": 2}, "shortest_mean_longest_bond_Å": [2.024, 2.163, 2.302], "least_and_most_Bader_charge": [2.72, 2.73]}, "Zr": {"ions_by_number_of_neighbours": {"7": 2}, "shortest_mean_longest_bond_Å": [2.033, 2.182, 2.381], "least_and_most_Bader_charge": [2.68, 2.69]}}, "the_same_at_the_top_of_the_step": {"O": {"least_and_most_Bader_charge": [-1.36, -1.33]}, "Hf": {"ions_by_number_of_neighbours": {"6": 1, "7": 1}, "shortest_mean_longest_bond_Å": [2.034, 2.145, 2.26], "least_and_most_Bader_charge": [2.72, 2.73]}, "Zr": {"ions_by_number_of_neighbours": {"7": 2}, "shortest_mean_longest_bond_Å": [2.014, 2.18, 2.334], "least_and_most_Bader_charge": [2.68, 2.69]}}}, "step": {"wall's_area_in_the_cell_Å2": 25.6, "images'_energies_meV": [0, 11, 25, 22, 31, 50, 40, 13, 0], "share_of_the_step's_dipole_by_formal_charges": [0.0, 0.12, 0.25, 0.38, 0.53, 0.68, 0.78, 0.89, 1.0], "furthest_move": "O, by 0.73 Å", "order": "The cell's 2 moving rows go partly out of step.", "field_that_would_tilt_every_image_below_the_start_to_first_order_MV_per_cm": 1.8}}, "in_r²SCAN": {"lattice_Å": {"a": 5.318, "b": 5.101, "c": 5.049}, "tensile_stress_GPa": {"a": 4.2, "b": 4.5, "c": 0.0}, "change_of_polarisation_as_the_wall_passes_by_Berry_phases_µC_per_cm2": 140.5}, "in_PBEsol": {"lattice_Å": {"a": 5.295, "b": 5.084, "c": 5.024}, "tensile_stress_GPa": {"a": 4.3, "b": 4.4, "c": 0.0}, "change_of_polarisation_as_the_wall_passes_by_Berry_phases_µC_per_cm2": 136.3}, "band_edges": {"about": "On the k-mesh, with the potentials lined up in the middles of the domains.", "r²SCAN+rVV10": {"gap_of_a_single_domain_eV": 4.493, "gap_of_the_cell_with_walls_eV": 4.254, "shifts_of_its_valence_and_conduction_edges_eV": [0.22, -0.02]}, "HSE06": {"gap_of_a_single_domain_eV": 5.602, "gap_of_the_cell_with_walls_eV": 5.36, "shifts_of_its_valence_and_conduction_edges_eV": [0.22, -0.03]}}, "structure_in_r²SCAN+rVV10": {"about": "The atoms within 5.5 Å of the plane where the domains were joined, in Å.", "cell": [[5.032, 0.0, 0.0], [0.0, 5.089, 0.0], [-0.083, -0.073, 52.895]], "atoms": ["Hf 0.087 -0.093 -5.101", "Zr 2.600 2.622 -5.437", "O 1.331 3.616 -3.861", "O 3.863 3.628 -4.044", "O -0.587 0.914 -3.322", "O 1.908 0.892 -4.598", "Hf 0.083 2.635 -2.453", "Zr 2.593 -0.088 -2.791", "O 1.313 4.039 -1.251", "O 3.845 3.985 -1.386", "O -0.498 1.664 -0.624", "O 1.938 1.674 -1.973", "Hf 0.098 -0.110 0.176", "Zr 2.570 2.619 -0.156", "O 1.213 3.417 1.330", "O 3.744 3.741 1.318", "O 0.187 0.786 2.047", "O 2.194 0.756 0.566", "Hf -0.135 2.634 2.808", "Zr 2.358 -0.090 2.481", "O 1.121 4.062 3.900", "O 3.652 4.005 4.036", "O 0.493 1.673 4.582", "O 2.934 1.718 3.225", "Hf -0.139 -0.073 5.444", "Zr 2.366 2.650 5.109"]}, "run_times": ["r²SCAN+rVV10 relaxation of the unit cell in our DFT code, with starts or steps proposed by the learned potential PET-MAD, and its Berry phases, 2 runs (12 atoms): 55 to 118 s each on 8 vCPUs (AMD EPYC).", "r²SCAN+rVV10 relaxations and elastic bands of a clean wall in our DFT code, with starts or steps proposed by the learned potential PET-MAD and a rough term for long-range fields (120 atoms): 2,476 s on 16 vCPUs (AMD EPYC).", "r²SCAN+rVV10 single points in our DFT code, with a search for lower electronic states (120 atoms): 887 s on 16 vCPUs (AMD EPYC).", "LDA relaxation of the unit cell in our DFT code, with starts or steps proposed by the learned potential PET-MAD, and its Berry phases, 2 runs (12 atoms): 55 to 94 s each on 8 vCPUs (AMD EPYC).", "LDA single points in our DFT code, with a search for lower electronic states (120 atoms): 316 s on 16 vCPUs (AMD EPYC).", "HSE06 relaxation of the unit cell in our DFT code, with starts or steps proposed by the learned potential PET-MAD, 2 runs (12 atoms): 60 to 105 s each on 8 vCPUs (AMD EPYC).", "HSE06 single points in our DFT code, with a search for lower electronic states (120 atoms): 147 s on one H200.", "r²SCAN relaxation of the unit cell in our DFT code, with starts or steps proposed by the learned potential PET-MAD, and its Berry phases, 2 runs (12 atoms): 61 to 97 s each on 8 vCPUs (AMD EPYC).", "r²SCAN relaxations and elastic bands of a clean wall in our DFT code, with starts or steps proposed by the learned potential PET-MAD and a rough term for long-range fields (120 atoms): 1,587 s on 16 vCPUs (AMD EPYC).", "r²SCAN single points in our DFT code, with a search for lower electronic states (120 atoms): 829 s on 16 vCPUs (AMD EPYC).", "PBEsol relaxation of the unit cell in our DFT code, with starts or steps proposed by the learned potential PET-MAD, and its Berry phases, 2 runs (12 atoms): 62 to 91 s each on 8 vCPUs (AMD EPYC).", "PBEsol relaxations and elastic bands of a clean wall in our DFT code, with starts or steps proposed by the learned potential PET-MAD and a rough term for long-range fields (120 atoms): 2,497 s on 16 vCPUs (AMD EPYC).", "PBEsol elastic band in our DFT code, repeated with more images, with starts or steps proposed by the learned potential PET-MAD (120 atoms): 1,438 s on 16 vCPUs (AMD EPYC).", "PBEsol single points in our DFT code, with a search for lower electronic states (120 atoms): 385 s on 16 vCPUs (Intel Xeon)."]}